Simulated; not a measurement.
{"formula": "Ca5Pd2Bi", "space_group": "I4/mcm", "property": "plasma frequency and Fermi velocity", "method": {"name": "r²SCAN", "program": "The DFT code and BoltzTraP2 26.3.1", "known_error": "In our tests on 28 metals, its plasma frequencies missed the measured ones by 13% in the median and were mostly too high, most of all in the magnets Fe and FeSn, at 1.7 and 2.6 times the measured."}, "notes": ["BoltzTraP2 interpolated the bands from 301 irreducible k-points. The sums over the Fermi surface are at 300 K, without spin–orbit coupling. The plasma frequency is Drude's, unscreened. All electrons are taken to have one mean free path λ, which isn't calculated. Correlations that make electrons heavier are left out."], "structure": {"cell": {"a": 7.905, "c": 14.627}, "sites": [["Ca", "4c", 0, 0, 0], ["Ca", "16l", 0.1682, 0.6682, 0.1344], ["Pd", "8h", 0.3761, 0.8761, 0], ["Bi", "4a", 0, 0, 0.25]], "relaxed_in": "r²SCAN", "starting_structure": "a calculated one, made by putting other elements into a structure from the Materials Project or the Crystallography Open Database and relaxing it with the learned potential PET-OMat"}, "values": {"plasma_frequency_eV": 2.28, "rms_fermi_velocity_1e5_m_per_s": 3.48, "resistivity_times_mean_free_path_1e-16_ohm_m2": 34.4, "lowest_plasma_frequency_eV": 1.85, "highest_plasma_frequency_eV": 2.46, "resistivity_times_mean_free_path_along_best_axis_1e-16_ohm_m2": 29.7, "resistivity_times_mean_free_path_along_worst_axis_1e-16_ohm_m2": 49.8}, "ground_state": {"method": "r²SCAN", "program": "dft", "energy_above_hull_meV_per_atom": 18, "magnetic_order": "none"}, "notes_on_the_results": {"notes": ["The plasma frequency is 2.46 eV in the ab plane and 1.85 along c, with a root mean square of 2.28. On their own k-mesh, these sums have 0.47 states per eV and atom at the Fermi level.", "The resistivity times λ is 29.7 × 10⁻¹⁶ Ω m² in the ab plane and 49.8 along c, with a harmonic mean of 34.4."]}, "run_times": {"this_property": ["r²SCAN single point with band energies, 7 runs (16 atoms, 5×5×5 k-mesh): from 18 s (bands at 27 k-points) to 48 s (bands at 320 k-points) on 16 vCPUs, summing to 3.9 min.", "BoltzTraP2, band interpolation and Boltzmann transport, 4 runs (16 atoms, 6 bands): from 2 s (27 irreducible k-points) to 3 s (301 irreducible k-points) on 4 vCPUs (Intel Xeon), summing to 11 s.", "Together these used 63 vCPU-minutes."]}}